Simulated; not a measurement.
{"formula": "Mg2HgS3", "space_group": "Fdd2", "property": "point defect", "of": {"defect": "Mg on Hg's site"}, "method": {"name": "r²SCAN supercell at one k-point, searched from several starting structures in PBEsol, corrected for its size, and set against HSE06's band edges", "program": "VASP 6.6.1, with our DFT code for the band edges and the permittivity, and pydefect 0.10.1 for the correction", "known_error": "This sort of defect wasn't checked systematically, but donors' levels deeper than 0.1 eV were 0.4 eV from measured ones on average, and anion vacancies' 0.6 eV, and localised holes were up to 0.8 eV too deep; formation energies were 0.5 eV off for Schottky and Frenkel pairs, nearly all in halides, and a like calculation of neutral oxygen vacancies was 0.8 eV off."}, "notes": ["Charges from +2 to −2 were calculated, in a supercell of 72 atoms whose images lie 11.5 Å apart. There, at one mean-value k-point, away from Γ, VASP relaxed 17 defect structures with PBEsol, and then, with r²SCAN, the best at each charge that the defect held. A relaxation stops, often at its first step in the second functional, once it is predicted to gain under 4 meV more in the first or 8 meV in the second, and that gain is counted. One that runs out of steps may have up to 50 meV left. The size correction (after Kumagai and Oba) uses a static permittivity of 9.1 to 9.9 by axis.", "The remaining notes are on the crystal's structure and ground state.", "The gap in r²SCAN is typically 20 to 30% too narrow, by our tests."], "caution": "Some of these results are doubtful; see the notes after them.", "structure": {"cell": {"a": 8.116, "b": 24.353, "c": 11.504}, "sites": [["Mg", "8a", 0, 0, 0], ["Mg", "8a", 0, 0, 0.4986], ["Mg", "16b", 0.0015, 0.1657, 0.4978], ["Hg", "16b", 0.0004, 0.3312, 0.4989], ["S", "16b", 0, 0.2455, 0.3684], ["S", "16b", 0.0102, 0.0811, 0.875], ["S", "16b", 0.0092, 0.4173, 0.8775]], "relaxed_in": "r²SCAN", "starting_structure": "a calculated one from the Alexandria database"}, "values": {"host_band_gap_eV": 2.75, "stable_charges": [1, 0], "transition_levels": [{"charges": "+1/0", "above_valence_band_eV": 0.1, "below_conduction_band_eV": 2.65, "kind": "hole localised at the defect"}], "formation_energy_with_fermi_level_at_valence_band_top_eV": {"+2": -0.09, "+1": -0.14, "0": -0.04}, "formation_energy_with_fermi_level_in_mid_gap_eV": -0.04, "growth_for_these_energies": {"favours_the_defect": "most", "chemical_potentials_from_elements_at_0_K_eV": {"Mg": -2.87, "Hg": 0.0}, "in_equilibrium_with": ["the phases into which the crystal would decompose, in its place", "solid HgS from the Materials Project", "solid MgS from the Materials Project"]}, "unpaired_electrons": {"+1": 1, "0": 0}}, "ground_state": {"method": "r²SCAN", "program": "our DFT code", "energy_above_hull_meV_per_atom": 34, "magnetic_order": "none"}, "notes_on_the_results": {"notes": ["Aligned by the mean electrostatic potential, HSE06's valence-band top lies 0.40 eV below r²SCAN's, and its conduction-band bottom 0.15 eV above r²SCAN's, whose gap is 2.20 eV with the supercell's settings. These values leave out spin–orbit coupling, which hardly changes the ground state's gap. Unless it is said below, a deep level stays put while those edges move, so its depth changes by that edge's shift.", "At the level (+1/0) the hole is localised on a single S (one with 1 Hg and 3 Mg neighbours). Its energy is taken from the orbital that it empties, in the distorted cell with that orbital filled, since r²SCAN would spread it out, and moves with the valence-band top from r²SCAN to HSE06.", "At a charge of 0, it has 4 S at 2.45 Å, where Hg had 4 S at 2.57 Å. At a charge of +1 the defect has the localised hole. 77% of its orbital is on one S. The S's 3 bonds to Mg, of 2.45 Å, lengthen by 0.05 Å, and its bond to Hg, of 2.58 Å, lengthens by 1.09 Å. The S moves 0.49 Å relative to those neighbours.", "At a charge of +2 it or the atoms near it can rearrange, but the best such structure that was found misses being stable by 0.06 eV where it comes nearest: it has 4 S at 2.36 to 2.49 Å, where Hg had 4 S at 2.57 Å, and lies 0.4 Å off the site, and 2 S atoms have moved 0.9 to 1.1 Å off their sites, and two S have formed a bond of 2.13 Å.", "These energies put the crystal 34 meV per atom above its competing phases of other formulas, so it is taken as level with them, which narrows the chemical potentials' range or fixes them.", "These further numbers aren't settled. The distortion that traps the hole costs 1.05 eV, so that its light would peak at 1.60 eV.", "With the Fermi level less than 0.14 eV above the valence-band top its energy is below zero, so it would form until it had pushed the Fermi level back. When neutral it costs about nothing, so it mixes freely with the host.", "The level (+1/0) lies so near the valence-band top that the charge +1 may not be stable. An electron that might trap itself beside it wasn't sought. Only the nearest neighbours are listed, so longer bonds may be left out. HSE06 often makes so wide a gap too narrow, by a few tenths of an eV or, in the widest, by over 2 eV, so levels may lie further from one edge or both than is given, and one just inside the true gap may be missed. The edges' error also passes into the formation energies of charged states, and of those with a shallow or localised carrier."]}, "run_times": {"this_property": ["Our DFT code, r²SCAN single point (24 atoms, 25 k-points): 18 s on 4 vCPUs (AMD EPYC).", "Our DFT code, HSE06 single point (24 atoms, 25 k-points): 1.7 min on 32 vCPUs (AMD EPYC).", "Our DFT code, r²SCAN single point with band energies (24 atoms, 32 k-points, bands at 4 k-points): 32 s on 4 vCPUs (AMD EPYC).", "Our DFT code, r²SCAN DFPT Γ-point phonons, permittivity and Born charges with their ground state (24 atoms, 32 k-points, further k-points of its own for the field's response): 3.4 min on 16 vCPUs (AMD EPYC).", "pydefect, finite-size charge corrections, 17 runs: 2 to 5 s each on 4 vCPUs (AMD EPYC), summing to 56 s.", "Its runs, timed or not, include those on the perfect crystal, and any on an element, but not those behind its hull of competing phases."]}}